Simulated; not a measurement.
{"formula": "BaSc2Te4", "space_group": "Cmcm", "property": "refractive index and optical absorption", "method": {"name": "r²SCAN+rVV10 by independent particles, moved to HSE06's gap, without excitons, local fields, phonons or spin–orbit coupling", "program": "dft", "known_error": "In our tests on 54 crystals with direct gaps over 1.2 eV, it missed the refractive index measured below the gap by 3% on average, while Abbe numbers were about a quarter too high, and absorption near the edge was often only half the measured."}, "notes": ["If p, d or f levels of Te form a band edge, spin–orbit coupling mixes them, which can brighten a weak or forbidden transition, though not one that parity forbids, and can shrink the spread between polarisations.", "Coordinates of k are in the reciprocal axes of the conventional cell.", "The remaining notes are on the crystal's structure and ground state.", "With spin–orbit coupling a gap in r²SCAN+rVV10 is usually too narrow, so it needn't be nearer the real one than the gap without."], "caution": "Some of these results are doubtful; see the notes after them.", "values": {"refractive_index_at_long_wavelengths": 3.04, "electronic_permittivity": 9.25, "refractive_index_at_589_nm": 3.82, "refractive_index_at_589_nm_by_polarisation": {"along a": 3.82, "along b": 3.67, "along c": 3.98}, "birefringence_at_long_wavelengths": 0.102, "birefringence_at_589_nm": 0.304, "abbe_number": null, "onset_of_direct_absorption_at_1_per_μm_eV": 1.36, "onset_above_band_gap_eV": 0.6, "onset_of_direct_absorption_at_10_per_μm_eV": 2.18, "direct_absorption_at_589_nm_per_μm": 7.2, "efficiency_of_an_ideal_solar_cell_0.5_μm_thick_by_direct_absorption_percent": 14.6}, "structure": {"cell": {"a": 4.333, "b": 14.026, "c": 14.698}, "sites": [["Ba", "4c", 0, 0.1108, 0.25], ["Sc", "8f", 0, 0.3659, 0.0654], ["Te", "4a", 0, 0, 0], ["Te", "4c", 0, 0.4253, 0.25], ["Te", "8f", 0, 0.2668, 0.6083]], "relaxed_in": "r²SCAN+rVV10", "starting_structure": "a calculated one from the Alexandria database"}, "ground_state": {"method": "r²SCAN+rVV10", "program": "dft", "energy_above_hull_meV_per_atom": 44, "magnetic_order": "none"}, "notes_on_the_results": {"notes": ["Every transition is moved up by 0.42 eV, which makes the least direct gap 1.25 eV, as in HSE06. The band gap in HSE06 is 0.76 eV, and without phonons nothing is absorbed between the two.", "The transition across r²SCAN+rVV10's least direct gap, at a point near k = (0, 0.67, 0), is forbidden or nearly so: its Kane energy 2|p|²/m is under 0.01 eV. The first transition at that point whose mean Kane energy is 1 eV or more lies 1.21 eV higher.", "Some polarisation reaches 1 per μm at 1.34 eV, and at 1.82 eV all of them do, a spread of 0.48 eV. By axis, it is first reached at 1.34 eV along a, 1.40 eV along b and 1.82 eV along c.", "Up to 8 eV, the mean ε₂, smoothed by 0.1 eV, has peaks of 12 at 2.9 eV and 9.4 at 5.7 eV.", "Light of 589 nm lies above the direct gap, so the index there is the real part of a complex one, which we haven't tested and which can change fast with the wavelength. The mean index rises by 0.3756 from 656 to 486 nm, for an Abbe number of 7.5, which doesn't count, since the crystal absorbs at or near those wavelengths.", "Sunlight (AM1.5G) offers 56.8 mA/cm² above the band gap of 0.76 eV, of which a film 500 nm thick on a mirror, with no reflection at its front, absorbs 33.8 by direct transitions. With only the radiative loss of a perfect absorber with that gap, a film's efficiency would be 14.6%. With so indirect a gap a real film also absorbs with a phonon's help, as silicon does, and could be far more efficient.", "Spin–orbit coupling, which is left out, narrows the least direct gap by 0.16 eV, and may move the onsets by as much. The absorption at 589 nm could then be much stronger. A solar cell's efficiency could be far from this one.", "The onsets share the error of HSE06's gap. In our tests on 27 semiconductors to which it gave under 1 eV, HSE06 missed the measured gap by 0.2 eV on average.", "The remaining notes are on the crystal's structure and ground state.", "The crystal lies 44 meV per atom above another structure of this formula, one from the Materials Project in space group Pnma.", "In r²SCAN+rVV10, a gap as narrow as this crystal's is often half the real one, or less."]}, "run_times": {"this_property": ["HSE06 single point with band energies (14 atoms, 40 k-points, bands at 4 k-points): 25 s on 32 vCPUs (AMD EPYC).", "r²SCAN+rVV10 single point with independent-particle optics (14 atoms, 80 k-points, 40-point k-mesh for the optics, 204 bands, k·p interpolation between the k-points): 2.6 min on 4 vCPUs (AMD EPYC).", "r²SCAN+rVV10 single point with independent-particle optics (14 atoms, 80 k-points, 1 k-point for the optics, 53 empty bands): 61 s on 4 vCPUs (AMD EPYC).", "Together these used 28 vCPU-minutes."]}}